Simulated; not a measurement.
{"formula": "NaTcO4", "space_group": "I4_1/a", "property": "lattice thermal conductivity", "of": {"temperature_K": 600}, "method": {"name": "the phonons' Boltzmann equation with three-phonon, four-phonon and isotope scattering, and wave-like tunnelling between branches, on forces from r²SCAN", "program": "The DFT code, phono3py 4.13 and FourPhonon 1.3, with our own scripts for the force constants", "known_error": "In our tests near 300 K, some in PBEsol, crystals that were too anharmonic for this method or had imaginary modes came out at 0.3 to 4 times the measured value."}, "notes": ["The crystal is taken as perfectly ordered, and any mixing of its elements on one kind of site, as in a solid solution, would usually lower the conductivity, and greatly if their masses differ widely.", "Tc is taken as one isotope, and the defects that radioactive decay leaves in a real crystal, which lower its conductivity, are left out.", "Wavevectors q are in the reciprocal axes of the conventional cell.", "The remaining notes are on the crystal's structure and ground state.", "The gap in r²SCAN is typically 20 to 30% too narrow, by our tests."], "caution": "Some of these results are doubtful; see the notes after them.", "values": {"conductivity_W_per_m_K": null}, "structure": {"origin_choice": 2, "cell": {"a": 5.305, "c": 11.659}, "sites": [["Na", "4a", 0, 0.25, 0.125], ["Tc", "4b", 0, 0.25, 0.625], ["O", "16f", 0.133, 0.0177, 0.7078]], "relaxed_in": "r²SCAN", "starting_structure": "a calculated one from the Open Quantum Materials Database"}, "ground_state": {"method": "r²SCAN", "program": "dft", "energy_above_hull_meV_per_atom": 0, "magnetic_order": "none"}, "notes_on_the_results": {"notes": ["The conductivity isn't settled, since the calculation gives its phonons a mean width of 17.4% of their frequencies, counting none as over 100%, which is too wide for the method, whose limit is 8%. That width may be the method's error, since the crystal has stiff bonds, with phonons up to 963 cm⁻¹, and where such bonds swing, as in a molecular ion, this method can overstate four-phonon scattering. Without four-phonon scattering, whose calculated rates are unsure once they are so high, the mean width would be 6.9%. The fitted force constants give no imaginary phonon.", "The solution itself came to 0.67 W/(m K), as a mean over directions. That and the figures below may be far off, and count as no values. In our tests, crystals that were too anharmonic mostly came out at 0.4 to 0.9 times their measured conductivities, but CuI at 4 times. The force constants were fitted to the forces in 118 randomly displaced supercells, with Born charges found by perturbation theory with r²SCAN.", "By direction, the solution came to 0.67 W/(m K) in the plane of a and b, and 0.65 along c.", "The heat capacity is 2.75 MJ/(m³ K). In displacements as large as classical thermal motion's, the cubic forces are 20% of the harmonic ones. The strongest bonds set that figure, which says little of a loosely held atom. Over all the modes, most of which carry little heat, the phonons' widths are on average 17.4% of their frequencies, and would be 6.9% without four-phonon scattering. Four-phonon collisions make 37% of the scattering of those that carry the heat.", "Half of the heat is carried by phonons below 55 cm⁻¹, and nine tenths below 390, in a spectrum that reaches 963 and whose widest gap runs from 397 to 879. Half is carried by free paths of over 0.97 nm, in modes that hold 2.2% of the heat capacity. Half is carried by phonons that are faster than 1.7 km/s, and half by those that live longer than 0.60 ps. These medians follow whichever modes still carry the heat, so more scattering can raise them.", "By frequency, in steps of 100 cm⁻¹ from zero, the shares of the heat are 68, 8, 1, 14, 0, 0, 0, 0, 2 and 7%. By branch, counted from the lowest at each wavevector, the first 6 carry 15, 22, 24, 3, 3 and 2%, and the other 30 together 30%.", "These are the 8 modes with the largest shares of the heat on this mesh of 810 wavevectors, each with its number of equivalent wavevectors, its frequency, speed and lifetime, and their joint share: branch 3 at q = (1/9, 0, 0), ×4, 27 cm⁻¹, 3.7 km/s, 3.8 ps, 4.7%; branch 3 at q = (1/9, 0, 1/5), ×8, 34 cm⁻¹, 3.6 km/s, 1.9 ps, 3.5%; branch 3 at q = (0, 0, 1/5), ×2, 21 cm⁻¹, 3.6 km/s, 5.5 ps, 2.3%; branch 1 at q = (1/9, 0, 1/5), ×8, 18 cm⁻¹, 2.0 km/s, 3.5 ps, 1.9%; branch 2 at q = (1/9, 1/9, 1/5), ×8, 25 cm⁻¹, 2.2 km/s, 3.0 ps, 1.9%; branch 2 at q = (1/9, 1/9, 0), ×4, 22 cm⁻¹, 2.3 km/s, 5.0 ps, 1.9%; branch 2 at q = (1/9, 0, 0), ×4, 14 cm⁻¹, 2.0 km/s, 3.8 ps, 1.4%; branch 2 at q = (1/9, 0, 1/5), ×8, 18 cm⁻¹, 2.1 km/s, 2.2 ps, 1.4%. The modes nearest Γ also stand for the longer waves that the mesh misses, so their shares, and those of the lowest frequencies, depend on the mesh. The four-phonon rates are sampled at random, so the lifetime and share of a mode that is scattered mostly that way can be far off.", "It would be 99% higher without four-phonon scattering, the same with one isotope of each element, and the same by relaxation times, which treat every collision as resisting the flow. The rise without four-phonon scattering is more than those collisions' share suggests, partly since it rests on modes with little other scattering, which are sampled coarsely. Tunnelling between modes gives 58% of it, or 0.39 W/(m K), which is left out of the shares of the heat above. Our own correction for the longest sound waves, which phono3py's mesh samples poorly, gives 4% of the conductivity. In grains of 100 nm, whose walls scatter every phonon, it is 0.66 W/(m K), or 99% as much. That includes 0.39 W/(m K) of tunnelling, which was calculated again with the walls' scattering added to the modes' widths. Of the heat in those grains, tunnelling aside, half is carried below 57 cm⁻¹ and nine tenths below 392, and the lowest three branches carry 60%. With tunnelling, the conductivity within such a grain is 0.66 W/(m K) along a, 0.66 along b and 0.65 along c. Tunnelling isn't calculated again for the mean values without four-phonon scattering and with one isotope of each element, but is held at 0.39 W/(m K).", "By the fitted force constants, the lowest optical mode at Γ is 100 cm⁻¹, moving the atoms mostly along c, with 65% of its kinetic energy on Tc and 27% on O; and the lowest mode of the waves that double the cell, at the zone-boundary point q = (0, 0, 1), is 41 cm⁻¹, moving the atoms mostly perpendicular to c, with 50% of its kinetic energy on O and 47% on Tc. A mode can be low because its atoms are heavy, so these shares needn't show which atom is held most loosely.", "At 600 K its phonons are strongly damped. Heat then also shifts their frequencies, which is left out, and can change the value by a third or more. The widths and the four-phonon share may be too high, and the conductivity too low, since the crystal has stiff bonds, with phonons up to 963 cm⁻¹, and where such bonds swing, as in a molecular ion, this method can overstate four-phonon scattering.", "A separate calculation of its harmonic spectrum, by frozen waves, found no imaginary mode at its own wavevectors.", "The remaining notes are on the crystal's structure and ground state.", "Learned potentials relaxed some other structures of this formula and put them higher, and DFT didn't calculate them, so one may still be lower."]}, "run_times": {"this_property": ["Drawing of randomly displaced supercells: 2 s on 4 vCPUs (AMD EPYC).", "r²SCAN single point, 102 runs: from 8 s (36 atoms, 4 k-points) to 22 s (48 atoms, 2×2×2 k-mesh) on 4 vCPUs (AMD EPYC), summing to 26 min.", "r²SCAN single point, 20 runs: from 7 s (36 atoms, 18 k-points) to 17 s (60 atoms, 2×2×2 k-mesh) on 16 vCPUs (AMD EPYC), summing to 2.9 min.", "r²SCAN DFPT permittivity and Born charges with their ground state (12 atoms, 75 k-points, further k-points of its own for the field's response): 8 s on 16 vCPUs (AMD EPYC).", "phono3py and FourPhonon, phonon Boltzmann transport with three-phonon scattering and randomly sampled four-phonon processes, after a fit of force constants to given forces (12 atoms, 810 three-phonon q-points): 3.1 min on 16 vCPUs (AMD EPYC).", "Together these used 3.4 vCPU-hours."]}}